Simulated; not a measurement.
{"formula": "Zr6CoAs2", "space_group": "P-62m", "property": "Bader charges", "method": {"name": "r²SCAN, with Bader's analysis of the density", "program": "our DFT code", "known_error": "In our tests on over 100 crystals, our DFT code's and VASP's mean charges of an element differed by 0.01 e in the median, and by about 0.3 e at most, in perchlorates, where our DFT code's match a calculation with all the electrons."}, "notes": ["A Bader charge is not an oxidation state: in a salt it's usually smaller, and in an alloy it also counts how the atoms share the space.", "Our own script averages the atoms' charges, and gives any maximum of the density on a bond between two like atoms of a non-metal or metalloid to those atoms.", "Electrons between the atoms, as in an electride, count as an atom's unless the density has a maximum there.", "The remaining notes are on the crystal's structure and ground state.", "r²SCAN puts the magnetic metals Cr, Fe and Co too low in energy beside many of their compounds, so one that has been made can seem unstable, most of all where that element is among its competing phases."], "values": {"mean_charges_e": {"Zr": 0.98, "Co": -2.11, "As": -1.87}, "mean_basin_volumes_Å3": {"Zr": 17.2, "Co": 20.9, "As": 25.0}}, "structure": {"cell": {"a": 7.508, "c": 3.568}, "sites": [["Zr", "3f", 0.4137, 0, 0], ["Zr", "3g", 0.7538, 0, 0.5], ["Co", "1a", 0, 0, 0], ["As", "2d", "1/3", "2/3", 0.5]], "relaxed_in": "r²SCAN", "starting_structure": "a calculated one from the Materials Project"}, "ground_state": {"method": "r²SCAN", "program": "our DFT code", "energy_above_hull_meV_per_atom": 11, "magnetic_order": "none"}, "run_times": {"this_property": ["Our DFT code, r²SCAN single point with Bader charges (9 atoms, 686 k-points): 23 s on 4 vCPUs (AMD EPYC)."]}}